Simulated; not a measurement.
{"formula": "Zn11Sn", "space_group": "I4_1/amd", "property": "Bader charges", "method": {"name": "r²SCAN, with Bader's analysis of the density", "program": "our DFT code", "known_error": "In our tests on over 100 crystals, our DFT code's and VASP's mean charges of an element differed by 0.01 e in the median, and by about 0.3 e at most, in perchlorates, where our DFT code's match a calculation with all the electrons."}, "notes": ["Sites are numbered by element in the order of the structure's list, and are given only where an element's atoms differ by 0.05 e or more.", "A Bader charge is not an oxidation state: in a salt it's usually smaller, and in an alloy it also counts how the atoms share the space.", "Our own script averages the atoms' charges, and gives any maximum of the density on a bond between two like atoms of a non-metal or metalloid to those atoms.", "Electrons between the atoms, as in an electride, count as an atom's unless the density has a maximum there.", "The values leave out spin–orbit coupling.", "The remaining notes are on the crystal's structure and ground state.", "r²SCAN puts grey tin, the reference for Sn, about 0.1 eV per atom too far below white tin, the metal (against the real difference in Mehl et al., arXiv:2010.07168). So a metal's formation energy can be about 0.1 eV too high for each Sn atom, as our fit to measured intermetallics also finds, with a wide scatter. That changes its energy above the hull only where elemental Sn is a competing phase."], "structure": {"origin_choice": 2, "cell": {"a": 10.614, "c": 6.716}, "sites": [["Zn", "4a", 0, 0.75, 0.125], ["Zn", "8c", 0, 0, 0], ["Zn", "32i", 0.122, 0.0453, 0.6797], ["Sn", "4b", 0, 0.25, 0.375]], "relaxed_in": "r²SCAN", "starting_structure": "a calculated one from the Alexandria database"}, "values": {"mean_charges_e": {"Zn": -0.04, "Sn": 0.4}, "charges_of_unlike_sites_e": {"Zn1": 0.1, "Zn2": -0.15, "Zn3": -0.02}, "mean_basin_volumes_Å3": {"Zn": 14.9, "Sn": 24.8}}, "ground_state": {"method": "r²SCAN", "program": "our DFT code", "energy_above_hull_meV_per_atom": 61, "magnetic_order": "none"}, "run_times": {"this_property": ["Our DFT code, r²SCAN single point with Bader charges (24 atoms, 256 k-points): 32 s on 16 vCPUs (Intel Xeon)."]}}